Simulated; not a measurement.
{"formula": "ScTiMo2C3", "space_group": "Cm", "property": "plasma frequency and Fermi velocity", "method": {"name": "r²SCAN", "program": "The DFT code and BoltzTraP2 26.3.1", "known_error": "In our tests on 28 metals, its plasma frequencies missed the measured ones by 13% in the median and were mostly too high, most of all in the magnets Fe and FeSn, at 1.7 and 2.6 times the measured."}, "notes": ["BoltzTraP2 interpolated the bands from 770 irreducible k-points. The sums over the Fermi surface are at 300 K, without spin–orbit coupling. The plasma frequency is Drude's, unscreened. All electrons are taken to have one mean free path λ, which isn't calculated. Correlations that make electrons heavier are left out."], "structure": {"cell": {"a": 11.131, "b": 3.173, "c": 5.341, "beta": 115.27}, "sites": [["Sc", "2a", 0, 0, 0], ["Ti", "2a", 0.2514, 0, 0.5958], ["Mo", "2a", 0.4825, 0, 0.4576], ["Mo", "2a", 0.7576, 0, 0.1252], ["C", "2a", 0.3493, 0, 0.0271], ["C", "2a", 0.628, 0, 0.3187], ["C", "2a", 0.8862, 0, 0.5492]], "relaxed_in": "r²SCAN", "starting_structure": "a calculated one from the Open Quantum Materials Database"}, "values": {"plasma_frequency_eV": 3.44, "rms_fermi_velocity_1e5_m_per_s": 3.9, "resistivity_times_mean_free_path_1e-16_ohm_m2": 17.2, "lowest_plasma_frequency_eV": 3.2, "highest_plasma_frequency_eV": 3.56, "resistivity_times_mean_free_path_along_best_axis_1e-16_ohm_m2": 16.5, "resistivity_times_mean_free_path_along_worst_axis_1e-16_ohm_m2": 18.1}, "ground_state": {"method": "r²SCAN", "program": "dft", "energy_above_hull_meV_per_atom": 117, "magnetic_order": "none"}, "notes_on_the_results": {"notes": ["The plasma frequency is 3.56 eV at 15° from the normal to the ab plane, 3.53 along b and 3.20 at 15° from a, with a root mean square of 3.44. On their own k-mesh, these sums have 0.36 states per eV and atom at the Fermi level.", "The resistivity times λ is 16.5 × 10⁻¹⁶ Ω m² along b, 17.2 at 14° from the normal to the ab plane and 18.1 at 14° from a, with a harmonic mean of 17.2."]}, "run_times": {"this_property": ["r²SCAN single point with band energies, 3 runs (7 atoms, 512 k-points): from 7 s (bands at 262 k-points) to 24 s (bands at 770 k-points) on 16 vCPUs, summing to 41 s.", "BoltzTraP2, band interpolation and Boltzmann transport, 2 runs (7 atoms, 4 bands): 4 s (262 irreducible k-points) and 5 s (770 irreducible k-points) on 4 vCPUs (Intel Xeon).", "Together these used 12 vCPU-minutes."]}}